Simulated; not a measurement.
{"material": "amorphous Ti₀.₆Y₀.₄O₁.₈ on GaN", "family": "amorphous insulators on GaN and silicon carbide", "design": {"channel": "GaN", "host": "Ti", "guest": "Y", "share": 0.4, "nitrogen": 0}, "what": "one periodic stack of amorphous Ti₀.₆Y₀.₄O₁.₈ and GaN(0001), with two interfaces", "formula": "Ga120Ti24Y16H18N120O81", "method": "Quenched from the melt with the learned potential PET-MAD, and partly relaxed in r²SCAN with the channel's inner planes held. The barriers use this stack's line-up, HSE06 edges for the channel, and dielectric-dependent PBE0 edges for the vibrating glass. The channel is two mirrored halves, whose backs are capped with hydrogen and face each other across a gap.", "check_against_measurements": {"summary": "Barriers for holes were compared with 18 photoemission values from three groups, mostly of simple oxides on GaN. A change of insulator within one group's values was 0.63 eV off, against 1.03 eV for predicting no change, but among the metal oxides alone it was hardly better than predicting no change. Barriers for electrons failed the same check (1.6 eV off, no better than no change), and oxynitrides, the interface's own dipole and the other properties are unchecked.", "properties": {"barrier for holes": {"bar": "missed, with an error in a change of 0.63 eV, where 0.5 was allowed and predicting no change gives 1.03", "least_change_taken_as_resolved": "0.65 eV"}}, "failed": {"barrier for electrons": "an error in a change of 1.63 eV, against a bar of 0.50 and 1.60 for predicting no change"}}, "known_limit": "Against 12 measured cases on GaN and SiC, ten of this method's conduction edges were within about 0.8 eV, as often high as low. MgO's was about 3 eV too low, and that of an oxide of Al and Ti 1.5 eV too high. So a change in the barrier for electrons between insulators was no better than predicting none.", "caveats": ["By our own rule, a cell is partly crystallised if its cations' strongest Bragg peak is over half a perfect crystal's. Glassy ones have 0.15 to 0.4 of it, and some lie between.", "The hybrid's gaps of these glasses can miss those of real films by about 2 eV either way. Silica's is 9.9 eV against a measured 8.9 (Afanas'ev and Stesmans, 2000), and MgO's barriers on GaN are 2.3 eV for holes and 0.1 for electrons, against a measured 1.2 and 2.8 (Supardan and colleagues, 2019)."], "against_photoemission": "This very pair wasn't compared. In the check's TiO₂ on GaN, the insulator's conduction edge over the channel's valence edge is 0.53 eV above one group's measured value, and the barrier for holes is 0.34 eV above one group's measured value. This design may miss by another amount.", "quench_ps": 13.8, "partly_crystallised": false, "strongest_bragg_peak_of_the_cations": 0.224, "barriers_ev": {"electrons": 1.477, "holes": 0.457}, "r2scan_gap_at_one_k_point_ev": 2.327, "largest_force_left_ev_angstrom": 0.725, "structure_from_learned_potential": {"lattice_angstrom": [[9.567, 5.524, 0.0], [-9.567, 5.524, 0.0], [0.0, 0.0, 46.15]], "sites_fractional": [["Ga", 0.9969, 0.4976, 0.6046], ["Ga", 0.1668, 0.8381, 0.6081], ["Ga", 0.9969, 0.9965, 0.6079], ["Ga", 0.161, 0.3339, 0.6092], ["Ga", 0.3264, 0.6662, 0.6087], ["Ga", 0.3333, 0.1688, 0.6078], ["Ga", 0.4932, 0.5016, 0.6079], ["Ga", 0.6627, 0.8327, 0.6057], ["Ga", 0.4972, 0.9996, 0.6075], ["Ga", 0.6654, 0.3316, 0.6068], ["Ga", 0.8301, 0.66, 0.6074], ["Ga", 0.8304, 0.1639, 0.6082], ["N", 0.1639, 0.6699, 0.5941], ["N", 0.3335, 0.004, 0.5936], ["N", 0.1636, 0.1664, 0.595], ["N", 0.3256, 0.4996, 0.5939], ["N", 0.4951, 0.8322, 0.5937], ["N", 0.4987, 0.3361, 0.5949], ["N", 0.6634, 0.664, 0.5941], ["N", 0.8323, 0.9983, 0.5942], ["N", 0.6655, 0.165, 0.5934], ["N", 0.8288, 0.4966, 0.5922], ["N", 0.9964, 0.8304, 0.5942], ["N", 0.9964, 0.3278, 0.5935], ["Ga", 0.1671, 0.6678, 0.5517], ["Ga", 0.3336, 0.0007, 0.5515], ["Ga", 0.1662, 0.1669, 0.5522], ["Ga", 0.3319, 0.4999, 0.5518], ["Ga", 0.4988, 0.8331, 0.5516], ["Ga", 0.4999, 0.3338, 0.5519], ["Ga", 0.6664, 0.6658, 0.5517], ["Ga", 0.8337, 0.0002, 0.5516], ["Ga", 0.6669, 0.1664, 0.5515], ["Ga", 0.8325, 0.4997, 0.5508], ["Ga", 0.9997, 0.8329, 0.5518], ["Ga", 0.9998, 0.3318, 0.5515], ["N", 0.0, 0.5, 0.5378], ["N", 0.1667, 0.8333, 0.5378], ["N", 0.0, 0.0, 0.5378], ["N", 0.1667, 0.3333, 0.5378], ["N", 0.3333, 0.6667, 0.5378], ["N", 0.3333, 0.1667, 0.5378], ["N", 0.5, 0.5, 0.5378], ["N", 0.6667, 0.8333, 0.5378], ["N", 0.5, 0.0, 0.5378], ["N", 0.6667, 0.3333, 0.5378], ["N", 0.8333, 0.6667, 0.5378], ["N", 0.8333, 0.1667, 0.5378], ["Ga", 0.0, 0.5, 0.4954], ["Ga", 0.1667, 0.8333, 0.4954], ["Ga", 0.0, 0.0, 0.4954], ["Ga", 0.1667, 0.3333, 0.4954], ["Ga", 0.3333, 0.6667, 0.4954], ["Ga", 0.3333, 0.1667, 0.4954], ["Ga", 0.5, 0.5, 0.4954], ["Ga", 0.6667, 0.8333, 0.4954], ["Ga", 0.5, 0.0, 0.4954], ["Ga", 0.6667, 0.3333, 0.4954], ["Ga", 0.8333, 0.6667, 0.4954], ["Ga", 0.8333, 0.1667, 0.4954], ["N", 0.1667, 0.6667, 0.4815], ["N", 0.3333, 1.0, 0.4815], ["N", 0.1667, 0.1667, 0.4815], ["N", 0.3333, 0.5, 0.4815], ["N", 0.5, 0.8333, 0.4815], ["N", 0.5, 0.3333, 0.4815], ["N", 0.6667, 0.6667, 0.4815], ["N", 0.8333, 1.0, 0.4815], ["N", 0.6667, 0.1667, 0.4815], ["N", 0.8333, 0.5, 0.4815], ["N", 0.0, 0.8333, 0.4815], ["N", 1.0, 0.3333, 0.4815], ["Ga", 0.1667, 0.6667, 0.4391], ["Ga", 0.3333, 1.0, 0.4391], ["Ga", 0.1667, 0.1667, 0.4391], ["Ga", 0.3333, 0.5, 0.4391], ["Ga", 0.5, 0.8333, 0.4391], ["Ga", 0.5, 0.3333, 0.4391], ["Ga", 0.6667, 0.6667, 0.4391], ["Ga", 0.8333, 1.0, 0.4391], ["Ga", 0.6667, 0.1667, 0.4391], ["Ga", 0.8333, 0.5, 0.4391], ["Ga", 0.0, 0.8333, 0.4391], ["Ga", 1.0, 0.3333, 0.4391], ["N", 0.0, 0.5, 0.4253], ["N", 0.1667, 0.8333, 0.4253], ["N", 0.0, 0.0, 0.4253], ["N", 0.1667, 0.3333, 0.4253], ["N", 0.3333, 0.6667, 0.4253], ["N", 0.3333, 0.1667, 0.4253], ["N", 0.5, 0.5, 0.4253], ["N", 0.6667, 0.8333, 0.4253], ["N", 0.5, 0.0, 0.4253], ["N", 0.6667, 0.3333, 0.4253], ["N", 0.8333, 0.6667, 0.4253], ["N", 0.8333, 0.1667, 0.4253], ["Ga", 0.0, 0.5, 0.3829], ["Ga", 0.1667, 0.8333, 0.3829], ["Ga", 0.0, 0.0, 0.3829], ["Ga", 0.1667, 0.3333, 0.3829], ["Ga", 0.3333, 0.6667, 0.3829], ["Ga", 0.3333, 0.1667, 0.3829], ["Ga", 0.5, 0.5, 0.3829], ["Ga", 0.6667, 0.8333, 0.3829], ["Ga", 0.5, 0.0, 0.3829], ["Ga", 0.6667, 0.3333, 0.3829], ["Ga", 0.8333, 0.6667, 0.3829], ["Ga", 0.8333, 0.1667, 0.3829], ["N", 0.1667, 0.6667, 0.369], ["N", 0.3333, 1.0, 0.369], ["N", 0.1667, 0.1667, 0.369], ["N", 0.3333, 0.5, 0.369], ["N", 0.5, 0.8333, 0.369], ["N", 0.5, 0.3333, 0.369], ["N", 0.6667, 0.6667, 0.369], ["N", 0.8333, 1.0, 0.369], ["N", 0.6667, 0.1667, 0.369], ["N", 0.8333, 0.5, 0.369], ["N", 0.0, 0.8333, 0.369], ["N", 1.0, 0.3333, 0.369], ["H", 0.3333, 1.0, 0.3469], ["H", 0.1667, 0.1667, 0.3469], ["H", 0.3333, 0.5, 0.3469], ["H", 0.5, 0.8333, 0.3469], ["H", 0.6667, 0.6667, 0.3469], ["H", 0.6667, 0.1667, 0.3469], ["H", 0.8333, 0.5, 0.3469], ["H", 0.0, 0.8333, 0.3469], ["H", 1.0, 0.3333, 0.3469], ["Ga", 0.0015, 0.5062, 0.9983], ["Ga", 0.1671, 0.8379, 0.9987], ["Ga", 0.0046, 0.0046, 0.9994], ["Ga", 0.1679, 0.3339, 0.0069], ["Ga", 0.3365, 0.6718, 0.9996], ["Ga", 0.339, 0.1693, 0.0007], ["Ga", 0.5072, 0.4999, 0.9984], ["Ga", 0.6684, 0.8351, 0.9988], ["Ga", 0.501, 0.002, 0.0018], ["Ga", 0.6731, 0.3354, 0.0026], ["Ga", 0.8332, 0.6705, 0.9995], ["Ga", 0.8295, 0.1633, 0.9983], ["N", 0.1683, 0.6704, 0.0127], ["N", 0.3332, 1.0, 0.0143], ["N", 0.1719, 0.1701, 0.0153], ["N", 0.3377, 0.5021, 0.0123], ["N", 0.5028, 0.8343, 0.0141], ["N", 0.504, 0.3357, 0.0144], ["N", 0.6658, 0.6687, 0.0138], ["N", 0.836, 0.0012, 0.0129], ["N", 0.669, 0.1661, 0.0154], ["N", 0.8382, 0.5069, 0.0144], ["N", 0.0007, 0.8366, 0.0137], ["N", 0.9991, 0.3346, 0.0123], ["Ga", 0.1666, 0.6676, 0.0555], ["Ga", 0.3329, 0.9993, 0.0564], ["Ga", 0.1672, 0.1653, 0.0574], ["Ga", 0.3363, 0.5022, 0.0564], ["Ga", 0.5011, 0.8337, 0.0562], ["Ga", 0.5006, 0.3339, 0.0564], ["Ga", 0.667, 0.6673, 0.0559], ["Ga", 0.8335, 0.9998, 0.0556], ["Ga", 0.6669, 0.1662, 0.0569], ["Ga", 0.8343, 0.5018, 0.0563], ["Ga", 0.0001, 0.8334, 0.0558], ["Ga", 0.9975, 0.3333, 0.0563], ["N", 0.0, 0.5, 0.0701], ["N", 0.1667, 0.8333, 0.0701], ["N", 0.0, 0.0, 0.0701], ["N", 0.1667, 0.3333, 0.0701], ["N", 0.3333, 0.6667, 0.0701], ["N", 0.3333, 0.1667, 0.0701], ["N", 0.5, 0.5, 0.0701], ["N", 0.6667, 0.8333, 0.0701], ["N", 0.5, 0.0, 0.0701], ["N", 0.6667, 0.3333, 0.0701], ["N", 0.8333, 0.6667, 0.0701], ["N", 0.8333, 0.1667, 0.0701], ["Ga", 0.0, 0.5, 0.1126], ["Ga", 0.1667, 0.8333, 0.1126], ["Ga", 0.0, 0.0, 0.1126], ["Ga", 0.1667, 0.3333, 0.1126], ["Ga", 0.3333, 0.6667, 0.1126], ["Ga", 0.3333, 0.1667, 0.1126], ["Ga", 0.5, 0.5, 0.1126], ["Ga", 0.6667, 0.8333, 0.1126], ["Ga", 0.5, 0.0, 0.1126], ["Ga", 0.6667, 0.3333, 0.1126], ["Ga", 0.8333, 0.6667, 0.1126], ["Ga", 0.8333, 0.1667, 0.1126], ["N", 0.1667, 0.6667, 0.1264], ["N", 0.3333, 1.0, 0.1264], ["N", 0.1667, 0.1667, 0.1264], ["N", 0.3333, 0.5, 0.1264], ["N", 0.5, 0.8333, 0.1264], ["N", 0.5, 0.3333, 0.1264], ["N", 0.6667, 0.6667, 0.1264], ["N", 0.8333, 1.0, 0.1264], ["N", 0.6667, 0.1667, 0.1264], ["N", 0.8333, 0.5, 0.1264], ["N", 0.0, 0.8333, 0.1264], ["N", 1.0, 0.3333, 0.1264], ["Ga", 0.1667, 0.6667, 0.1688], ["Ga", 0.3333, 1.0, 0.1688], ["Ga", 0.1667, 0.1667, 0.1688], ["Ga", 0.3333, 0.5, 0.1688], ["Ga", 0.5, 0.8333, 0.1688], ["Ga", 0.5, 0.3333, 0.1688], ["Ga", 0.6667, 0.6667, 0.1688], ["Ga", 0.8333, 1.0, 0.1688], ["Ga", 0.6667, 0.1667, 0.1688], ["Ga", 0.8333, 0.5, 0.1688], ["Ga", 0.0, 0.8333, 0.1688], ["Ga", 1.0, 0.3333, 0.1688], ["N", 0.0, 0.5, 0.1827], ["N", 0.1667, 0.8333, 0.1827], ["N", 0.0, 0.0, 0.1827], ["N", 0.1667, 0.3333, 0.1827], ["N", 0.3333, 0.6667, 0.1827], ["N", 0.3333, 0.1667, 0.1827], ["N", 0.5, 0.5, 0.1827], ["N", 0.6667, 0.8333, 0.1827], ["N", 0.5, 0.0, 0.1827], ["N", 0.6667, 0.3333, 0.1827], ["N", 0.8333, 0.6667, 0.1827], ["N", 0.8333, 0.1667, 0.1827], ["Ga", 0.0, 0.5, 0.2251], ["Ga", 0.1667, 0.8333, 0.2251], ["Ga", 0.0, 0.0, 0.2251], ["Ga", 0.1667, 0.3333, 0.2251], ["Ga", 0.3333, 0.6667, 0.2251], ["Ga", 0.3333, 0.1667, 0.2251], ["Ga", 0.5, 0.5, 0.2251], ["Ga", 0.6667, 0.8333, 0.2251], ["Ga", 0.5, 0.0, 0.2251], ["Ga", 0.6667, 0.3333, 0.2251], ["Ga", 0.8333, 0.6667, 0.2251], ["Ga", 0.8333, 0.1667, 0.2251], ["N", 0.1667, 0.6667, 0.239], ["N", 0.3333, 1.0, 0.239], ["N", 0.1667, 0.1667, 0.239], ["N", 0.3333, 0.5, 0.239], ["N", 0.5, 0.8333, 0.239], ["N", 0.5, 0.3333, 0.239], ["N", 0.6667, 0.6667, 0.239], ["N", 0.8333, 1.0, 0.239], ["N", 0.6667, 0.1667, 0.239], ["N", 0.8333, 0.5, 0.239], ["N", 0.0, 0.8333, 0.239], ["N", 1.0, 0.3333, 0.239], ["H", 0.3333, 1.0, 0.2611], ["H", 0.1667, 0.1667, 0.2611], ["H", 0.3333, 0.5, 0.2611], ["H", 0.5, 0.8333, 0.2611], ["H", 0.6667, 0.6667, 0.2611], ["H", 0.6667, 0.1667, 0.2611], ["H", 0.8333, 0.5, 0.2611], ["H", 0.0, 0.8333, 0.2611], ["H", 1.0, 0.3333, 0.2611], ["Ti", 0.83, 0.8893, 0.7421], ["Y", 0.3358, 0.8039, 0.799], ["O", 0.9972, 0.045, 0.8378], ["O", 0.7305, 0.0683, 0.8645], ["O", 0.8597, 0.7425, 0.7221], ["O", 0.6941, 0.3288, 0.9639], ["O", 0.8145, 0.4604, 0.9141], ["O", 0.4589, 0.798, 0.6956], ["O", 0.9879, 0.5073, 0.9583], ["O", 0.3199, 0.1264, 0.7573], ["O", 0.6642, 0.8325, 0.9576], ["Ti", 0.3669, 0.7, 0.923], ["O", 0.5027, 0.0307, 0.7877], ["Y", 0.4068, 0.4187, 0.8143], ["O", 0.0147, 0.6297, 0.6864], ["O", 0.5051, 0.9935, 0.962], ["Y", 0.3413, 0.4135, 0.8903], ["O", 0.1544, 0.3292, 0.6502], ["O", 0.449, 0.5035, 0.6472], ["O", 0.4755, 0.5561, 0.8566], ["O", 0.5497, 0.1813, 0.8657], ["O", 0.0579, 0.056, 0.9617], ["Ti", 0.5077, 0.1977, 0.7699], ["O", 0.6778, 0.3198, 0.6472], ["O", 0.1499, 0.8593, 0.9592], ["Y", 0.9268, 0.555, 0.8353], ["O", 0.0054, 0.7134, 0.8747], ["Ti", 0.1748, 0.0229, 0.9412], ["Y", 0.5863, 0.5254, 0.7251], ["O", 0.6179, 0.6246, 0.8001], ["Y", 0.9427, 0.3435, 0.7667], ["Y", 0.9703, 0.1976, 0.6881], ["Ti", 0.7255, 0.215, 0.8771], ["O", 0.2264, 0.5235, 0.9075], ["O", 0.3608, 0.6081, 0.8023], ["Y", 0.9635, 0.8855, 0.8692], ["O", 0.164, 0.2481, 0.7933], ["O", 0.7185, 0.52, 0.8484], ["Ti", 0.6464, 0.5826, 0.8732], ["Y", 0.9665, 0.6898, 0.9266], ["O", 0.4359, 0.7808, 0.7573], ["O", 0.7681, 0.7039, 0.9058], ["O", 0.924, 0.7752, 0.8194], ["O", 0.3678, 0.9417, 0.726], ["O", 0.2492, 0.775, 0.9073], ["O", 0.7446, 0.4865, 0.7005], ["Ti", 0.2056, 0.7833, 0.8708], ["O", 0.8556, 0.9209, 0.7833], ["O", 0.3384, 0.2656, 0.8505], ["O", 0.7003, 0.2249, 0.7579], ["O", 0.5394, 0.5011, 0.9586], ["Y", 0.2444, 0.79, 0.6844], ["O", 0.3253, 0.188, 0.649], ["Ti", 0.1966, 0.9334, 0.7452], ["O", 0.1939, 0.8863, 0.6469], ["Y", 0.2268, 0.2663, 0.7431], ["Y", 0.5668, 0.8488, 0.8604], ["O", 0.5117, 0.0208, 0.6471], ["O", 0.2179, 0.9632, 0.8579], ["O", 0.6116, 0.8685, 0.8088], ["Y", 0.0837, 0.003, 0.799], ["O", 0.8372, 0.3203, 0.6894], ["O", 0.0565, 0.9825, 0.7489], ["O", 0.3653, 0.8296, 0.8466], ["Ti", 0.853, 0.4827, 0.666], ["O", 0.5343, 0.8809, 0.9092], ["O", 0.9765, 0.4733, 0.643], ["O", 0.6962, 0.984, 0.7474], ["O", 0.5527, 0.3097, 0.7339], ["O", 0.8761, 0.467, 0.7421], ["O", 0.1394, 0.3425, 0.8655], ["O", 0.885, 0.353, 0.8569], ["O", 0.8325, 0.1655, 0.7981], ["O", 0.8202, 0.6874, 0.96], ["O", 0.8091, 0.1358, 0.6486], ["O", 0.6515, 0.8133, 0.6458], ["Ti", 0.3094, 0.3374, 0.6684], ["O", 0.1603, 0.9331, 0.6993], ["Ti", 0.0677, 0.436, 0.8832], ["O", 0.6558, 0.7329, 0.7476], ["O", 0.3205, 0.1627, 0.9064], ["Ti", 0.6714, 0.0257, 0.7848], ["Ti", 0.7128, 0.3103, 0.7221], ["O", 0.3404, 0.6789, 0.9602], ["Ti", 0.364, 0.1388, 0.8688], ["O", 0.6168, 0.1106, 0.7034], ["Ti", 0.7633, 0.7843, 0.8133], ["Ti", 0.515, 0.9164, 0.7264], ["Ti", 0.655, 0.6752, 0.9391], ["Ti", 0.8469, 0.3539, 0.9381], ["O", 0.8055, 0.1502, 0.9587], ["O", 0.1654, 0.1734, 0.6912], ["O", 0.8575, 0.9754, 0.7055], ["Y", 0.8198, 0.7964, 0.6758], ["O", 0.3309, 0.682, 0.6487], ["O", 0.6584, 0.1742, 0.9171], ["O", 0.0111, 0.4745, 0.8025], ["O", 0.1179, 0.7347, 0.7362], ["O", 0.4939, 0.6342, 0.9145], ["O", 0.0558, 0.922, 0.9122], ["Y", 0.5347, 0.2976, 0.9328], ["Ti", 0.6364, 0.0151, 0.9383], ["Ti", 0.4969, 0.6933, 0.6662], ["O", 0.9967, 0.9783, 0.649], ["O", 0.194, 0.8825, 0.7839], ["Ti", 0.1664, 0.0274, 0.6681], ["O", 0.3718, 0.412, 0.7033], ["O", 0.9371, 0.3081, 0.9089], ["Y", 0.0032, 0.2357, 0.8289], ["O", 0.3482, 0.1684, 0.9612], ["O", 0.8246, 0.6305, 0.6469], ["O", 0.0463, 0.2866, 0.7313], ["O", 0.1281, 0.5945, 0.8585], ["O", 0.7319, 0.7881, 0.8539], ["Ti", 0.6653, 0.1562, 0.6649], ["O", 0.4166, 0.478, 0.7602], ["Ti", 0.944, 0.632, 0.7223], ["O", 0.5459, 0.4316, 0.8979], ["O", 0.6071, 0.6647, 0.6904], ["O", 0.5154, 0.3093, 0.7964], ["Ti", 0.4912, 0.6589, 0.7745]]}, "structure_after_r2scan": {"lattice_angstrom": [[9.567, 5.524, 0.0], [-9.567, 5.524, 0.0], [0.0, 0.0, 46.15]], "sites_fractional": [["Ga", 0.999, 0.4956, 0.6051], ["Ga", 0.1677, 0.8345, 0.6081], ["Ga", 0.9982, 0.9932, 0.6087], ["Ga", 0.162, 0.331, 0.6098], ["Ga", 0.3289, 0.664, 0.6091], ["Ga", 0.3341, 0.1658, 0.6079], ["Ga", 0.4939, 0.4978, 0.6082], ["Ga", 0.6646, 0.8298, 0.6066], ["Ga", 0.4986, 0.9975, 0.6082], ["Ga", 0.6676, 0.3289, 0.6077], ["Ga", 0.8316, 0.6564, 0.608], ["Ga", 0.8317, 0.1608, 0.6084], ["N", 0.1662, 0.6676, 0.5941], ["N", 0.3347, 0.0014, 0.5938], ["N", 0.1644, 0.1635, 0.5952], ["N", 0.3268, 0.4968, 0.5942], ["N", 0.4977, 0.8305, 0.5942], ["N", 0.5005, 0.3331, 0.5952], ["N", 0.6647, 0.661, 0.5944], ["N", 0.8337, 0.9953, 0.5945], ["N", 0.6668, 0.1626, 0.5937], ["N", 0.8305, 0.4935, 0.5925], ["N", 0.9974, 0.8276, 0.5944], ["N", 0.9975, 0.3256, 0.5938], ["Ga", 0.1675, 0.6676, 0.5518], ["Ga", 0.3339, 0.0005, 0.5518], ["Ga", 0.1662, 0.1666, 0.5524], ["Ga", 0.3318, 0.4996, 0.5521], ["Ga", 0.4993, 0.8331, 0.5519], ["Ga", 0.5004, 0.3335, 0.5522], ["Ga", 0.6665, 0.6655, 0.552], ["Ga", 0.8338, 0.9998, 0.5519], ["Ga", 0.6669, 0.1662, 0.5518], ["Ga", 0.8326, 0.4993, 0.5511], ["Ga", 0.9997, 0.8325, 0.5521], ["Ga", 0.9999, 0.3316, 0.5517], ["N", 0.0, 0.5, 0.5378], ["N", 0.1667, 0.8333, 0.5378], ["N", 0.0, 0.0, 0.5378], ["N", 0.1667, 0.3333, 0.5378], ["N", 0.3333, 0.6667, 0.5378], ["N", 0.3333, 0.1667, 0.5378], ["N", 0.5, 0.5, 0.5378], ["N", 0.6667, 0.8333, 0.5378], ["N", 0.5, 0.0, 0.5378], ["N", 0.6667, 0.3333, 0.5378], ["N", 0.8333, 0.6667, 0.5378], ["N", 0.8333, 0.1667, 0.5378], ["Ga", 0.0, 0.5, 0.4954], ["Ga", 0.1667, 0.8333, 0.4954], ["Ga", 0.0, 0.0, 0.4954], ["Ga", 0.1667, 0.3333, 0.4954], ["Ga", 0.3333, 0.6667, 0.4954], ["Ga", 0.3333, 0.1667, 0.4954], ["Ga", 0.5, 0.5, 0.4954], ["Ga", 0.6667, 0.8333, 0.4954], ["Ga", 0.5, 0.0, 0.4954], ["Ga", 0.6667, 0.3333, 0.4954], ["Ga", 0.8333, 0.6667, 0.4954], ["Ga", 0.8333, 0.1667, 0.4954], ["N", 0.1667, 0.6667, 0.4815], ["N", 0.3333, 1.0, 0.4815], ["N", 0.1667, 0.1667, 0.4815], ["N", 0.3333, 0.5, 0.4815], ["N", 0.5, 0.8333, 0.4815], ["N", 0.5, 0.3333, 0.4815], ["N", 0.6667, 0.6667, 0.4815], ["N", 0.8333, 1.0, 0.4815], ["N", 0.6667, 0.1667, 0.4815], ["N", 0.8333, 0.5, 0.4815], ["N", 0.0, 0.8333, 0.4815], ["N", 1.0, 0.3333, 0.4815], ["Ga", 0.1667, 0.6667, 0.4391], ["Ga", 0.3333, 1.0, 0.4391], ["Ga", 0.1667, 0.1667, 0.4391], ["Ga", 0.3333, 0.5, 0.4391], ["Ga", 0.5, 0.8333, 0.4391], ["Ga", 0.5, 0.3333, 0.4391], ["Ga", 0.6667, 0.6667, 0.4391], ["Ga", 0.8333, 1.0, 0.4391], ["Ga", 0.6667, 0.1667, 0.4391], ["Ga", 0.8333, 0.5, 0.4391], ["Ga", 0.0, 0.8333, 0.4391], ["Ga", 1.0, 0.3333, 0.4391], ["N", 0.0, 0.5, 0.4253], ["N", 0.1667, 0.8333, 0.4253], ["N", 0.0, 0.0, 0.4253], ["N", 0.1667, 0.3333, 0.4253], ["N", 0.3333, 0.6667, 0.4253], ["N", 0.3333, 0.1667, 0.4253], ["N", 0.5, 0.5, 0.4253], ["N", 0.6667, 0.8333, 0.4253], ["N", 0.5, 0.0, 0.4253], ["N", 0.6667, 0.3333, 0.4253], ["N", 0.8333, 0.6667, 0.4253], ["N", 0.8333, 0.1667, 0.4253], ["Ga", 0.0, 0.5, 0.3829], ["Ga", 0.1667, 0.8333, 0.3829], ["Ga", 0.0, 0.0, 0.3829], ["Ga", 0.1667, 0.3333, 0.3829], ["Ga", 0.3333, 0.6667, 0.3829], ["Ga", 0.3333, 0.1667, 0.3829], ["Ga", 0.5, 0.5, 0.3829], ["Ga", 0.6667, 0.8333, 0.3829], ["Ga", 0.5, 0.0, 0.3829], ["Ga", 0.6667, 0.3333, 0.3829], ["Ga", 0.8333, 0.6667, 0.3829], ["Ga", 0.8333, 0.1667, 0.3829], ["N", 0.1667, 0.6667, 0.369], ["N", 0.3333, 1.0, 0.369], ["N", 0.1667, 0.1667, 0.369], ["N", 0.3333, 0.5, 0.369], ["N", 0.5, 0.8333, 0.369], ["N", 0.5, 0.3333, 0.369], ["N", 0.6667, 0.6667, 0.369], ["N", 0.8333, 1.0, 0.369], ["N", 0.6667, 0.1667, 0.369], ["N", 0.8333, 0.5, 0.369], ["N", 0.0, 0.8333, 0.369], ["N", 1.0, 0.3333, 0.369], ["H", 0.3333, 1.0, 0.3469], ["H", 0.1667, 0.1667, 0.3469], ["H", 0.3333, 0.5, 0.3469], ["H", 0.5, 0.8333, 0.3469], ["H", 0.6667, 0.6667, 0.3469], ["H", 0.6667, 0.1667, 0.3469], ["H", 0.8333, 0.5, 0.3469], ["H", 0.0, 0.8333, 0.3469], ["H", 1.0, 0.3333, 0.3469], ["Ga", 0.9996, 0.5051, 0.0001], ["Ga", 0.166, 0.8369, 0.9989], ["Ga", 0.0026, 0.0029, 0.9996], ["Ga", 0.1673, 0.3341, 0.0067], ["Ga", 0.3361, 0.6721, 0.9999], ["Ga", 0.3371, 0.1685, 0.9994], ["Ga", 0.505, 0.5028, 0.999], ["Ga", 0.6683, 0.8349, 0.9986], ["Ga", 0.5009, 0.0045, 0.0005], ["Ga", 0.6721, 0.3369, 0.9985], ["Ga", 0.8322, 0.6704, 0.9993], ["Ga", 0.8286, 0.1619, 0.0002], ["N", 0.1684, 0.6704, 0.0132], ["N", 0.333, 0.0003, 0.0139], ["N", 0.1714, 0.1698, 0.0146], ["N", 0.3357, 0.5028, 0.0132], ["N", 0.5035, 0.8375, 0.0136], ["N", 0.5034, 0.3358, 0.0129], ["N", 0.6663, 0.6703, 0.0141], ["N", 0.8351, 0.9995, 0.0136], ["N", 0.6671, 0.1697, 0.0146], ["N", 0.8333, 0.5043, 0.014], ["N", 0.0001, 0.8357, 0.0139], ["N", 0.9984, 0.3337, 0.0133], ["Ga", 0.1669, 0.6679, 0.0557], ["Ga", 0.3332, 0.9995, 0.056], ["Ga", 0.1674, 0.1652, 0.057], ["Ga", 0.3359, 0.5021, 0.0565], ["Ga", 0.5015, 0.8345, 0.0558], ["Ga", 0.5011, 0.3337, 0.0554], ["Ga", 0.6673, 0.6678, 0.0559], ["Ga", 0.8333, 0.9991, 0.0559], ["Ga", 0.6662, 0.1673, 0.0563], ["Ga", 0.8324, 0.5007, 0.0559], ["Ga", 0.9997, 0.833, 0.0558], ["Ga", 0.9979, 0.3333, 0.0566], ["N", 0.0, 0.5, 0.0701], ["N", 0.1667, 0.8333, 0.0701], ["N", 0.0, 0.0, 0.0701], ["N", 0.1667, 0.3333, 0.0701], ["N", 0.3333, 0.6667, 0.0701], ["N", 0.3333, 0.1667, 0.0701], ["N", 0.5, 0.5, 0.0701], ["N", 0.6667, 0.8333, 0.0701], ["N", 0.5, 0.0, 0.0701], ["N", 0.6667, 0.3333, 0.0701], ["N", 0.8333, 0.6667, 0.0701], ["N", 0.8333, 0.1667, 0.0701], ["Ga", 0.0, 0.5, 0.1126], ["Ga", 0.1667, 0.8333, 0.1126], ["Ga", 0.0, 0.0, 0.1126], ["Ga", 0.1667, 0.3333, 0.1126], ["Ga", 0.3333, 0.6667, 0.1126], ["Ga", 0.3333, 0.1667, 0.1126], ["Ga", 0.5, 0.5, 0.1126], ["Ga", 0.6667, 0.8333, 0.1126], ["Ga", 0.5, 0.0, 0.1126], ["Ga", 0.6667, 0.3333, 0.1126], ["Ga", 0.8333, 0.6667, 0.1126], ["Ga", 0.8333, 0.1667, 0.1126], ["N", 0.1667, 0.6667, 0.1264], ["N", 0.3333, 1.0, 0.1264], ["N", 0.1667, 0.1667, 0.1264], ["N", 0.3333, 0.5, 0.1264], ["N", 0.5, 0.8333, 0.1264], ["N", 0.5, 0.3333, 0.1264], ["N", 0.6667, 0.6667, 0.1264], ["N", 0.8333, 1.0, 0.1264], ["N", 0.6667, 0.1667, 0.1264], ["N", 0.8333, 0.5, 0.1264], ["N", 0.0, 0.8333, 0.1264], ["N", 1.0, 0.3333, 0.1264], ["Ga", 0.1667, 0.6667, 0.1688], ["Ga", 0.3333, 1.0, 0.1688], ["Ga", 0.1667, 0.1667, 0.1688], ["Ga", 0.3333, 0.5, 0.1688], ["Ga", 0.5, 0.8333, 0.1688], ["Ga", 0.5, 0.3333, 0.1688], ["Ga", 0.6667, 0.6667, 0.1688], ["Ga", 0.8333, 1.0, 0.1688], ["Ga", 0.6667, 0.1667, 0.1688], ["Ga", 0.8333, 0.5, 0.1688], ["Ga", 0.0, 0.8333, 0.1688], ["Ga", 1.0, 0.3333, 0.1688], ["N", 0.0, 0.5, 0.1827], ["N", 0.1667, 0.8333, 0.1827], ["N", 0.0, 0.0, 0.1827], ["N", 0.1667, 0.3333, 0.1827], ["N", 0.3333, 0.6667, 0.1827], ["N", 0.3333, 0.1667, 0.1827], ["N", 0.5, 0.5, 0.1827], ["N", 0.6667, 0.8333, 0.1827], ["N", 0.5, 0.0, 0.1827], ["N", 0.6667, 0.3333, 0.1827], ["N", 0.8333, 0.6667, 0.1827], ["N", 0.8333, 0.1667, 0.1827], ["Ga", 0.0, 0.5, 0.2251], ["Ga", 0.1667, 0.8333, 0.2251], ["Ga", 0.0, 0.0, 0.2251], ["Ga", 0.1667, 0.3333, 0.2251], ["Ga", 0.3333, 0.6667, 0.2251], ["Ga", 0.3333, 0.1667, 0.2251], ["Ga", 0.5, 0.5, 0.2251], ["Ga", 0.6667, 0.8333, 0.2251], ["Ga", 0.5, 0.0, 0.2251], ["Ga", 0.6667, 0.3333, 0.2251], ["Ga", 0.8333, 0.6667, 0.2251], ["Ga", 0.8333, 0.1667, 0.2251], ["N", 0.1667, 0.6667, 0.239], ["N", 0.3333, 1.0, 0.239], ["N", 0.1667, 0.1667, 0.239], ["N", 0.3333, 0.5, 0.239], ["N", 0.5, 0.8333, 0.239], ["N", 0.5, 0.3333, 0.239], ["N", 0.6667, 0.6667, 0.239], ["N", 0.8333, 1.0, 0.239], ["N", 0.6667, 0.1667, 0.239], ["N", 0.8333, 0.5, 0.239], ["N", 0.0, 0.8333, 0.239], ["N", 1.0, 0.3333, 0.239], ["H", 0.3333, 1.0, 0.2611], ["H", 0.1667, 0.1667, 0.2611], ["H", 0.3333, 0.5, 0.2611], ["H", 0.5, 0.8333, 0.2611], ["H", 0.6667, 0.6667, 0.2611], ["H", 0.6667, 0.1667, 0.2611], ["H", 0.8333, 0.5, 0.2611], ["H", 0.0, 0.8333, 0.2611], ["H", 1.0, 0.3333, 0.2611], ["Ti", 0.8215, 0.8696, 0.7428], ["Y", 0.3401, 0.794, 0.7992], ["O", 0.9864, 0.0207, 0.839], ["O", 0.6878, 0.0051, 0.8626], ["O", 0.8653, 0.7341, 0.7239], ["O", 0.6883, 0.3297, 0.959], ["O", 0.9004, 0.4539, 0.9084], ["O", 0.463, 0.7828, 0.6964], ["O", 0.9787, 0.5004, 0.9611], ["O", 0.3389, 0.1204, 0.7556], ["O", 0.6665, 0.8385, 0.9572], ["Ti", 0.3649, 0.6896, 0.9231], ["O", 0.5153, 0.0147, 0.7891], ["Y", 0.4037, 0.3897, 0.8136], ["O", 0.0235, 0.6258, 0.6884], ["O", 0.5066, 0.0074, 0.96], ["Y", 0.3282, 0.3754, 0.8915], ["O", 0.1537, 0.32, 0.6506], ["O", 0.4495, 0.4934, 0.6477], ["O", 0.4668, 0.5164, 0.8577], ["O", 0.5145, 0.1402, 0.873], ["O", 0.0441, 0.042, 0.9614], ["Ti", 0.52, 0.1827, 0.7703], ["O", 0.6871, 0.317, 0.6478], ["O", 0.1464, 0.8497, 0.9594], ["Y", 0.9141, 0.5026, 0.8412], ["O", 0.9983, 0.6866, 0.874], ["Ti", 0.158, 0.006, 0.9405], ["Y", 0.585, 0.5086, 0.7254], ["O", 0.613, 0.5945, 0.8008], ["Y", 0.9425, 0.3165, 0.7686], ["Y", 0.9698, 0.1817, 0.6887], ["Ti", 0.6925, 0.1553, 0.8742], ["O", 0.2431, 0.5093, 0.9091], ["O", 0.3574, 0.5886, 0.8036], ["Y", 0.9503, 0.8535, 0.8687], ["O", 0.1684, 0.229, 0.7947], ["O", 0.7071, 0.4693, 0.8535], ["Ti", 0.6366, 0.5422, 0.8761], ["Y", 0.9709, 0.6714, 0.9272], ["O", 0.4381, 0.7643, 0.7583], ["O", 0.7663, 0.6631, 0.9061], ["O", 0.9157, 0.7498, 0.8204], ["O", 0.3755, 0.9273, 0.7268], ["O", 0.2329, 0.7458, 0.9084], ["O", 0.7564, 0.4809, 0.7021], ["Ti", 0.1921, 0.745, 0.8708], ["O", 0.8519, 0.8938, 0.7834], ["O", 0.3189, 0.2333, 0.8499], ["O", 0.711, 0.213, 0.7586], ["O", 0.5278, 0.5249, 0.9598], ["Y", 0.2539, 0.7844, 0.6841], ["O", 0.3266, 0.1804, 0.6491], ["Ti", 0.2062, 0.9301, 0.7463], ["O", 0.195, 0.8772, 0.6471], ["Y", 0.2235, 0.2429, 0.7437], ["Y", 0.5397, 0.7797, 0.8625], ["O", 0.5137, 0.0171, 0.6479], ["O", 0.2, 0.9269, 0.8562], ["O", 0.6063, 0.8321, 0.8093], ["Y", 0.0758, 0.9814, 0.8005], ["O", 0.8449, 0.3151, 0.6895], ["O", 0.0736, 0.9867, 0.7503], ["O", 0.3519, 0.7906, 0.8475], ["Ti", 0.8619, 0.479, 0.6668], ["O", 0.5196, 0.8734, 0.9108], ["O", 0.9894, 0.4777, 0.6438], ["O", 0.7006, 0.9665, 0.7485], ["O", 0.5698, 0.3032, 0.7355], ["O", 0.8931, 0.4548, 0.7433], ["O", 0.1169, 0.3024, 0.8728], ["O", 0.8664, 0.295, 0.8619], ["O", 0.8343, 0.1353, 0.8002], ["O", 0.819, 0.6824, 0.9599], ["O", 0.8122, 0.1304, 0.6486], ["O", 0.657, 0.8049, 0.6466], ["Ti", 0.3084, 0.3269, 0.6688], ["O", 0.1745, 0.9305, 0.6999], ["Ti", 0.0583, 0.408, 0.8925], ["O", 0.65, 0.7119, 0.7481], ["O", 0.2909, 0.1316, 0.9058], ["Ti", 0.6755, 0.9949, 0.7871], ["Ti", 0.7286, 0.3042, 0.7232], ["O", 0.3456, 0.6797, 0.9606], ["Ti", 0.3314, 0.1, 0.8685], ["O", 0.6312, 0.0996, 0.7043], ["Ti", 0.7556, 0.755, 0.8139], ["Ti", 0.5209, 0.9016, 0.7272], ["Ti", 0.6554, 0.6683, 0.9384], ["Ti", 0.8613, 0.3358, 0.9392], ["O", 0.7963, 0.1395, 0.9613], ["O", 0.1658, 0.1625, 0.6914], ["O", 0.8574, 0.9605, 0.706], ["Y", 0.8257, 0.7852, 0.6768], ["O", 0.3385, 0.6783, 0.649], ["O", 0.6899, 0.1607, 0.915], ["O", 0.0001, 0.4213, 0.8087], ["O", 0.1198, 0.7306, 0.7391], ["O", 0.5174, 0.6501, 0.9096], ["O", 0.0407, 0.8954, 0.9125], ["Y", 0.5142, 0.218, 0.9283], ["Ti", 0.6363, 0.9924, 0.9399], ["Ti", 0.5022, 0.6827, 0.6666], ["O", 0.9981, 0.9699, 0.6497], ["O", 0.2057, 0.8829, 0.7856], ["Ti", 0.1707, 0.0189, 0.6684], ["O", 0.373, 0.3974, 0.704], ["O", 0.9892, 0.2951, 0.9239], ["Y", 0.0102, 0.2264, 0.8314], ["O", 0.3387, 0.154, 0.96], ["O", 0.8303, 0.624, 0.6474], ["O", 0.0431, 0.2648, 0.7325], ["O", 0.1161, 0.554, 0.8627], ["O", 0.7203, 0.7463, 0.8548], ["Ti", 0.6702, 0.1501, 0.6656], ["O", 0.4139, 0.4555, 0.7613], ["Ti", 0.9507, 0.6229, 0.7242], ["O", 0.5336, 0.3976, 0.9028], ["O", 0.6122, 0.6503, 0.6905], ["O", 0.5223, 0.2864, 0.7981], ["Ti", 0.4861, 0.6369, 0.7759]]}, "definitions": "The barrier for holes is the channel's valence edge less the insulator's, and that for electrons is the insulator's conduction edge less the channel's. By our own rule, the glass's valence edge passes over one filled level for every 20 anions, which in oxides usually puts it 0.2 to 0.7 eV under the highest, and with nitrogen can put it further. Its conduction edge passes over up to as many empty levels that are spread over fewer than ten atoms.", "run_times": ["r²SCAN and HSE06 on the channel's crystal (4 atoms): 11 s on 16 vCPUs (Intel Xeon).", "melt, quench and vibrations of the glass with PET-MAD, 6 runs (98 atoms): 1,936 to 2,183 s each on 4 vCPUs (AMD EPYC).", "r²SCAN relaxation of the glass in the DFT code, 6 runs (98 atoms): 217 to 572 s each on 16 vCPUs (AMD EPYC, Intel Xeon).", "levels of the glass in the DFT code, once with HSE06 and twice with dielectric-dependent PBE0, 6 runs (98 atoms): 278 to 451 s each on 16 vCPUs (AMD EPYC).", "melt and quench of the insulator on the channel with PET-MAD, 10 runs (289 atoms): 900 to 3,690 s each on 16 vCPUs (AMD EPYC, Intel Xeon).", "r²SCAN relaxation of the stack in the DFT code, 10 runs (379 atoms): 328 to 873 s each on 16 vCPUs (AMD EPYC, Intel Xeon)."]}